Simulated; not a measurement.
{"formula": "Mn2Mo3O8", "space_group": "P6_3mc", "property": "the band gap in LAK, TASK, mTASK or HLE17, semilocal stand-ins for a hybrid", "method": {"name": "a meta-GGA made for gaps, starting from the crystal as relaxed in r²SCAN+U (U = 1.7 eV on Mn and 2.7 eV on Mo)", "program": "VASP 6.6.1", "settings": {"functional": "LAK"}, "run_in": "LAK", "in_general": "Each meta-GGA is self-consistent on the ground state's structure and magnetic order, without spin–orbit coupling. Against measured gaps, our mean signed errors for s–p semiconductors and for insulators over 4.5 eV were: TASK +0.1 and −0.5 eV, mTASK +0.4 and +0.5, LAK −0.2 and −2.4, HLE17 −0.3 and −1.7, and r²SCAN −0.6 and −2.5. All were low for oxides with empty d shells, and TASK averaged −0.7 in oxides and fluorides. VASP gives the levels, and our own scripts find the band edges. Any check in GPAW calls Libxc through a wrapper of our own for LAK and HLE17, and makes some of its PAW files afresh."}, "values": {"band_gap_in_LAK_in_eV": 1.46, "excess_of_the_least_direct_gap_over_the_band_gap_in_LAK_in_eV": 0}, "structure": {"cell": {"a": 5.799, "c": 10.303}, "sites": [["Mn", "2b", "1/3", "2/3", 0], ["Mn", "2b", "1/3", "2/3", 0.4381], ["Mo", "6c", 0.1453, 0.8547, 0.7021], ["O", "2a", 0, 0, 0.0637], ["O", "2b", "1/3", "2/3", 0.8031], ["O", "6c", 0.1644, 0.8356, 0.3159], ["O", "6c", 0.4876, 0.5124, 0.5929]], "relaxed_in": "r²SCAN+U (U = 1.7 eV on Mn and 2.7 eV on Mo)", "starting_structure": "a measured one from the Crystallography Open Database"}, "notes_on_the_results": {"notes": ["Band gap in LAK, by VASP, on the structure and in the magnetic order that r²SCAN+U gave: 1.46 eV, direct, at M.", "Band gap in r²SCAN+U itself, by our DFT code in the ground state: 1.98 eV, direct, at M.", "Moments within atomic spheres in LAK: Mn 3.99 to 4.14 μB (r²SCAN+U has 4.03 to 4.17)."]}, "run_times": {"this_calculation": ["VASP, LAK ground state and band-edge search, including its r²SCAN start (26 atoms, 48 k-points, spin-polarised): 79 min on 16 vCPUs (AMD EPYC)."]}}